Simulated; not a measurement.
{"material": "amorphous Sn₅₄Zn₄₆ oxide", "family": "amorphous oxide semiconductors", "design": {"base": "Zn", "second": "Sn", "second_percent": 54, "third": null, "third_percent": 0, "fourth": null, "fourth_percent": 0}, "nominal_atomic_percent": {"O": 60.63, "Sn": 21.26, "Zn": 18.11}, "method": "One cell of this glass, which learned potentials quenched from the melt and DFT then relaxed. One cell's values scatter about the glass's. Springs kept the hot anions from pairing. So fast a quench leaves more disorder than a real glass has, and the composition may really crystallise or unmix. VASP then calculated the cells in r²SCAN+rVV10 at one k-point, without spin. A cell counts as relaxed if no force is over 0.15 eV/Å. A learned potential proposes how the ions follow a strain or a field, and directions in which it slides are pinned. That can leave one cell's modulus a fifth too high. The moduli are Voigt's averages, an upper bound. Neighbours are counted within 1.32 times the cation's usual distance to its three nearest anions, and their means are over the cations. The mean bond length averages each kind of bond's median. The formation energy is from the elements' crystals and molecules, whose runs had their own cutoff and k-meshes, with no correction. The electrons' responses are plain r²SCAN's. The spectrum is of independent electrons on a finer mesh, with the empty bands raised by HSE06's shift. Tauc's line is fitted where α is 30,000 to 200,000 per cm, and no gap is given where it ends well below the cells' lowest transitions. The index is at 633 nm, from ε∞ in a finite field, with that spectrum's dispersion.", "check_against_measurements": {"summary": "Against measurements on dense films and bulk glasses of oxides and oxynitrides, this method's mean error, and its root-mean-square error in a change, were: density 1% low and 5% (45 cases); Young's modulus 18% low and 21% (29 cases); index 1% high and 3% (34 cases); dielectric constant κ 3% low and 37% (76 cases); Tauc gap 13% low and 23% (31 cases, and 1 with no value). Over amorphous materials of all sorts, they were 1% high and 2% for 50 bond lengths, and 1% high and 13% for 53 coordination numbers. No formation energy or thermal conductivity was compared.", "properties": {"density": {"bar": "met", "least_change_taken_as_resolved": "12%"}, "Young's modulus": {"bar": "missed, with an error in a change of 21% (23% among films), against a bar of 11% and 64% for predicting no change", "least_change_taken_as_resolved": "26%"}, "refractive index": {"bar": "missed, with an error in a change of 4.1% among films, against a bar of 3.5% and 19% for predicting no change", "least_change_taken_as_resolved": "7%"}, "dielectric constant κ": {"bar": "missed, with an error in a change of 37% (45% among films), against a bar of 15% and 90% for predicting no change", "least_change_taken_as_resolved": "57%"}, "mean bond length": {"bar": "missed, with an error in a change of 2.7% among films, against a bar of 2% and 22% for predicting no change", "least_change_taken_as_resolved": "4%"}, "mean coordination number": {"bar": "missed, with an error in a change of 13% (15% among films), against a bar of 10% and 69% for predicting no change", "least_change_taken_as_resolved": "17%"}}}, "atoms_in_the_cell": {"O": 60, "Sn": 21, "Zn": 18}, "density_g_per_cm3": 6.188, "youngs_modulus_gpa": 108.75, "mean_coordination": 5.103, "mean_bond_length_angstrom": 2.031, "formation_energy_ev_per_atom": -1.686, "bulk_modulus_gpa": 94.694, "shear_modulus_gpa": 41.552, "failures": [], "structure_from_the_learned_potential": {"cubic_cell_side_angstrom": 10.758, "positions_angstrom": {"O": [[1.808, 1.15, 7.795], [5.12, 1.249, 8.464], [1.449, 9.621, 1.594], [1.726, 6.958, 2.597], [3.806, 0.73, 5.85], [6.227, 10.265, 1.222], [8.859, 8.928, 0.729], [3.177, 3.68, 7.612], [5.208, 9.291, 8.956], [1.096, 1.536, 2.171], [8.767, 5.409, 3.064], [6.655, 6.889, 9.466], [7.788, 2.378, 3.054], [10.135, 2.17, 4.257], [10.392, 6.61, 0.772], [10.397, 2.968, 9.657], [9.747, 5.838, 8.885], [1.119, 4.733, 3.831], [3.11, 4.551, 1.818], [2.631, 9.321, 7.481], [9.369, 10.667, 2.874], [0.344, 0.299, 10.367], [2.502, 2.427, 10.25], [5.378, 9.101, 6.316], [2.883, 10.275, 9.973], [4.912, 2.256, 3.785], [3.576, 7.375, 0.508], [5.797, 2.27, 0.349], [3.944, 9.559, 3.333], [4.698, 4.537, 10.039], [8.802, 1.738, 0.74], [1.362, 4.951, 9.828], [10.277, 7.373, 4.181], [0.711, 8.355, 9.573], [6.775, 5.286, 4.853], [6.097, 4.266, 2.363], [10.657, 4.056, 1.615], [4.611, 6.906, 3.301], [7.87, 9.034, 8.565], [6.803, 10.646, 3.771], [10.664, 3.12, 7.206], [7.69, 2.143, 5.725], [9.447, 4.969, 5.732], [10.109, 10.662, 8.057], [7.388, 7.752, 3.302], [7.356, 4.068, 8.088], [1.864, 2.482, 5.133], [3.751, 1.235, 1.667], [2.873, 6.711, 8.723], [3.701, 4.69, 5.119], [1.259, 5.471, 6.897], [7.934, 7.408, 6.493], [8.067, 4.6, 0.132], [5.131, 6.373, 7.142], [5.571, 3.233, 6.237], [7.631, 1.123, 9.012], [0.08, 8.04, 7.001], [8.749, 9.929, 5.452], [2.816, 7.188, 5.322], [0.993, 9.995, 4.893]], "Sn": [[0.2, 3.679, 5.327], [7.38, 3.09, 1.205], [4.295, 10.434, 7.475], [1.243, 10.139, 8.682], [3.735, 2.724, 5.736], [8.576, 0.859, 4.521], [2.104, 0.68, 0.646], [6.289, 7.961, 7.764], [3.138, 5.574, 10.635], [8.503, 6.524, 4.74], [1.436, 3.005, 8.564], [10.084, 4.797, 10.603], [10.624, 6.014, 2.676], [6.599, 3.325, 4.373], [5.078, 0.317, 2.834], [3.237, 5.787, 6.862], [7.796, 9.478, 2.343], [0.747, 6.719, 8.402], [9.172, 9.103, 7.105], [9.452, 1.164, 9.66], [2.981, 5.842, 3.647]], "Zn": [[9.975, 2.122, 2.246], [4.358, 2.653, 9.566], [8.01, 7.908, 10.212], [1.718, 0.622, 5.854], [1.04, 8.121, 5.251], [6.571, 5.009, 9.624], [6.822, 2.151, 7.546], [6.173, 0.356, 10.141], [4.502, 3.112, 1.763], [6.321, 6.148, 2.86], [6.348, 4.99, 6.746], [0.059, 8.592, 0.636], [4.513, 8.337, 4.751], [1.628, 3.359, 2.305], [0.594, 10.448, 3.148], [9.181, 4.435, 7.581], [3.612, 8.453, 9.686], [2.992, 8.426, 2.059]]}}, "structure_relaxed_by_dft": {"cubic_cell_side_angstrom": 10.75, "positions_angstrom": {"O": [[1.814, 1.142, 7.793], [5.112, 1.251, 8.439], [1.46, 9.613, 1.597], [1.726, 6.94, 2.556], [3.805, 0.726, 5.835], [6.209, 10.255, 1.228], [8.854, 8.951, 0.73], [3.165, 3.681, 7.6], [5.217, 9.297, 8.949], [1.096, 1.531, 2.176], [8.748, 5.41, 3.051], [6.662, 6.88, 9.46], [7.775, 2.378, 3.058], [10.127, 2.188, 4.262], [10.351, 6.612, 0.765], [10.387, 2.953, 9.66], [9.736, 5.83, 8.872], [1.117, 4.739, 3.833], [3.106, 4.546, 1.818], [2.634, 9.3, 7.473], [9.365, 10.665, 2.881], [0.345, 0.291, 10.362], [2.504, 2.417, 10.244], [5.384, 9.09, 6.311], [2.885, 10.264, 9.964], [4.908, 2.258, 3.789], [3.606, 7.363, 0.5], [5.787, 2.256, 0.346], [3.937, 9.551, 3.343], [4.688, 4.533, 10.033], [8.786, 1.721, 0.747], [1.355, 4.946, 9.822], [10.274, 7.369, 4.172], [0.706, 8.343, 9.564], [6.766, 5.297, 4.856], [6.087, 4.264, 2.359], [10.652, 4.056, 1.616], [4.609, 6.905, 3.278], [7.885, 9.018, 8.566], [6.796, 10.651, 3.775], [10.658, 3.121, 7.213], [7.679, 2.156, 5.727], [9.429, 4.966, 5.725], [10.108, 10.655, 8.043], [7.381, 7.759, 3.304], [7.345, 4.047, 8.098], [1.865, 2.488, 5.127], [3.744, 1.232, 1.668], [2.865, 6.703, 8.707], [3.696, 4.684, 5.104], [1.254, 5.472, 6.86], [7.932, 7.415, 6.481], [8.063, 4.579, 0.131], [5.128, 6.376, 7.142], [5.561, 3.249, 6.24], [7.621, 1.099, 9.002], [0.089, 8.034, 6.993], [8.72, 9.948, 5.463], [2.818, 7.178, 5.308], [0.979, 9.989, 4.897]], "Sn": [[0.207, 3.692, 5.337], [7.366, 3.077, 1.206], [4.292, 10.424, 7.459], [1.244, 10.122, 8.675], [3.736, 2.721, 5.727], [8.567, 0.879, 4.517], [2.102, 0.675, 0.648], [6.298, 7.958, 7.763], [3.131, 5.566, 10.634], [8.495, 6.524, 4.734], [1.437, 2.991, 8.567], [10.073, 4.79, 10.593], [10.614, 6.01, 2.666], [6.589, 3.339, 4.375], [5.068, 0.319, 2.843], [3.239, 5.777, 6.85], [7.784, 9.483, 2.345], [0.743, 6.706, 8.386], [9.175, 9.098, 7.094], [9.439, 1.153, 9.66], [2.98, 5.842, 3.637]], "Zn": [[9.967, 2.121, 2.246], [4.364, 2.644, 9.559], [8.03, 7.888, 10.215], [1.706, 0.626, 5.845], [1.054, 8.117, 5.244], [6.559, 5.001, 9.628], [6.814, 2.141, 7.542], [6.157, 0.32, 10.119], [4.489, 3.107, 1.764], [6.327, 6.148, 2.847], [6.351, 4.992, 6.758], [0.062, 8.599, 0.64], [4.533, 8.32, 4.743], [1.622, 3.352, 2.336], [0.593, 10.441, 3.146], [9.159, 4.426, 7.577], [3.613, 8.442, 9.665], [3.004, 8.416, 2.05]]}}, "run_times": ["melt and quench on the learned potential PET-MAD-S 1.6 (with VASP's single points, to correct its pressure), 4 runs (99 atoms): 2,059 to 3,746 s each on 16 vCPUs (AMD EPYC, Intel Xeon).", "r²SCAN+rVV10 relaxation in VASP, 6 runs (99 atoms): 673 to 1,259 s each on 16 vCPUs (AMD EPYC, Intel Xeon).", "r²SCAN response to a field in VASP, 4 runs (99 atoms): 1,350 to 4,463 s each on 16 vCPUs (AMD EPYC, Intel Xeon).", "r²SCAN+rVV10 force constants in VASP, 4 runs (99 atoms): 1,572 to 2,468 s each on 16 vCPUs (AMD EPYC, Intel Xeon).", "r²SCAN+rVV10 elastic constants in VASP, 6 runs (99 atoms): 2,175 to 3,439 s each on 16 vCPUs (AMD EPYC, Intel Xeon).", "HSE06 levels in VASP, 4 runs (99 atoms): 197 to 436 s each on 16 vCPUs (AMD EPYC, Intel Xeon).", "r²SCAN optical spectrum in VASP, 4 runs (99 atoms): 1,333 to 1,905 s each on 16 vCPUs (AMD EPYC, Intel Xeon).", "melt and quench on the learned potential PET-MAD-S 1.6, 2 runs (99 atoms): 8,709 to 11,891 s each on 4 vCPUs (AMD EPYC)."]}